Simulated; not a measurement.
{"formula": "Sr3Pd2Pt7", "space_group": "R-3m", "property": "electric field gradients and quadrupole couplings", "method": {"name": "r²SCAN", "program": "our DFT code", "known_error": "These runs use's own PAW data, which differ from the ground state's."}, "notes": ["The gradients are for atoms at rest. Vzz is the tensor's principal value of largest size. A coupling is the size of eQVzz/h, for the isotope's tabulated quadrupole moment Q (Stone, IAEA, INDC(NDS)-0833, 2021). A site's number counts its element's sites in the structure's order.", "Spin–orbit coupling is left out, which can move the gradients at and beside Pt. In our tests it moved some heavy elements' by next to nothing, and Bi's in Bi₂Se₃ by over half."], "caution": "Some of these results are doubtful; see the notes after them.", "structure": {"cell": {"a": 5.46, "c": 26.778}, "sites": [["Sr", "3a", 0, 0, 0], ["Sr", "6c", 0, 0, 0.141], ["Pd", "6c", 0, 0, 0.3317], ["Pt", "3b", 0, 0, 0.5], ["Pt", "18h", 0.1658, 0.8342, 0.2497]], "relaxed_in": "r²SCAN", "starting_structure": "a calculated one from the Open Quantum Materials Database"}, "values": {"sites": {"Sr1": {"Vzz_1e21_V_per_m2": 5.88, "asymmetry": 0.0, "isotope": "87Sr", "quadrupole_coupling_size_MHz": 43.4, "highest_NQR_line_MHz": 7.23}, "Sr2": {"Vzz_1e21_V_per_m2": 0.31, "asymmetry": 0.0, "isotope": "87Sr", "quadrupole_coupling_size_MHz": 2.31, "highest_NQR_line_MHz": 0.385}, "Pd": {"Vzz_1e21_V_per_m2": -6.07, "asymmetry": 0.0, "isotope": "105Pd", "quadrupole_coupling_size_MHz": 96.8, "highest_NQR_line_MHz": 29.0}, "Pt1": {"Vzz_1e21_V_per_m2": -22.8, "asymmetry": 0.0, "Vzz_axis": "along c"}, "Pt2": {"Vzz_1e21_V_per_m2": -20.4, "asymmetry": 0.53, "Vzz_axis": "at 41° to its shortest bond (to Pd)"}}}, "ground_state": {"method": "r²SCAN", "program": "our DFT code", "energy_above_hull_meV_per_atom": 0, "magnetic_order": "none"}, "notes_on_the_results": {"notes": ["By Löwdin's projections in our DFT code, Pt1's d orbitals hold 8.97 electrons, and dxy + dx²−y² − (dxz + dyz)/2 − dz² is +0.22, with z along the axis of Vzz; Pt2's d orbitals hold 9.00 electrons, and dxy + dx²−y² − (dxz + dyz)/2 − dz² is +0.19, with z along the axis of Vzz. These counts move charge from anions to cations, so they compare only between sites with like neighbours, and to about 0.03 electron. A positive imbalance makes Vzz more positive, but uneven p orbitals, which aren't counted, often outweigh it.", "The gradient at Pd, Pt1 and Pt2 is what is left of large parts that cancel. In our repeats of gradients over 0.3 × 10²¹ V/m² that passed our other checks, our DFT code's and VASP's sizes differed by over a quarter at 3 of 36 sites of Pd.", "At Sr1, Sr2 and Pd, a coarser mesh of k-points may change the gradient by up to a quarter, or by 0.04 × 10²¹ V/m² where it is small.", "We haven't compared a gradient at Pt1 and Pt2 with measurement, so the known error doesn't cover it."]}, "run_times": {"this_property": ["Our DFT code, r²SCAN single point with electric field gradients (12 atoms, 864 k-points): 1.9 min on 4 vCPUs (Intel Xeon).", "Our DFT code, r²SCAN single point with electric field gradients on a coarser k-mesh as a check (12 atoms, 500 k-points): 70 s on 4 vCPUs (Intel Xeon).", "Our DFT code, r²SCAN single point (12 atoms, 500 k-points): 39 s on 4 vCPUs (AMD EPYC).", "Together these used 15 vCPU-minutes."]}}